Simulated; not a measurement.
{"material": "KTaO₃/KTa₀.₇₅Nb₀.₂₅O₃ on KTaO₃(001)", "family": "junctions of perovskite oxides", "design": {"substrate": "KTaO3", "face": "001", "first": "KTaO3", "second": "KTa0.75Nb0.25O3"}, "junction": "KTaO₃/KTa₀.₇₅Nb₀.₂₅O₃ on KTaO₃(001)", "structure": "perovskite", "substrate": "KTaO₃", "face": "(001)", "method": {"program": "dft", "version": "0.2.0 for most permittivities and relaxations of superlattices", "settings": "PAW at 520 eV. Each layer is relaxed in r²SCAN as a strained bulk crystal. Its band edges are those of a dielectric-dependent hybrid, which is PBE0 with its share of exact exchange set once to the inverse of the layer's electronic permittivity in r²SCAN. r²SCAN adds the shifts from a finer k-mesh and from spin–orbit coupling. The potentials at the atoms of an r²SCAN superlattice line up the two layers, whose middles are held while the interfaces relax, and the barriers are the mean of its two interfaces'."}, "check_against_measurements": {"summary": "The barrier for holes was compared with five measured junctions (Schafranek et al., 2011; Treske et al., 2015; Baniecki et al., 2017; Kim et al., 2019; Hoffmann et al., 2026), which are too few for a verdict. Two of the five are photoemission values that their authors think 0.3 and 0.4 eV too small, and two more junctions were left out since laboratories disagree. Its mean error was 0.58 eV in a value, more than the measured values' mean size of 0.34 eV, and 0.43 eV in a change between two junctions, which beats predicting no change (0.73 eV) only through one of the five. Two barriers calculated as 1.1 eV were measured as 0.16 and 0.30 eV, and one calculated as −0.54 eV as 0.15 eV. HSE06, which hadn't been chosen beforehand, did better on the same five, with 0.37 eV in a value and 0.16 eV in a change. The barrier for electrons did worse than predicting no change, with a mean error of 1.2 eV on six junctions, whose values were derived from valence offsets and gaps, or from tunnelling fits that their authors call underestimates (Kim et al., 2017 and 2019; Cho et al., 2021). Alloys and the gaps are unchecked.", "properties": {"barrier for holes": {"bar": "missed, with too few cases, an error in a change of 0.43 eV, against a bar of 0.35 and 0.73 for predicting no change, and an error in a value of 0.58 eV, against a bar of 0.17", "least_change_taken_as_resolved": "0.75 eV"}}, "failed": {"barrier for electrons": "an error in a change of 0.83 eV, against a bar of 0.13 and 0.27 for predicting no change"}}, "warnings": "An alloy is one small ordered cell, the interfaces are undoped, and the atoms don't vibrate. Whether a layer could be grown, or would relax its strain, separate or take another structure, is untested. Each bulk layer keeps a centre of inversion, so a ferroelectric is calculated unpolarised. The superlattice's free planes can polarise. In five junctions with a titanate, barring their moves in the plane changed the r²SCAN line-up by up to 0.05 eV. Relaxed in the DFT code's r²SCAN, eleven alloys' lattice constants lay from 0.1% below to 0.8% above the interpolated ones, so an alloy's strains can be out by that much. Two B cations in equal amounts are in rock-salt order, whose gap may be far from a random alloy's. The layers share an AO plane at one interface and a BO₂ plane at the other, and the barriers are the mean of the two. Those planes leave no charge even where the cations' valences differ, so any electron gas is left out.", "definitions": "The barrier for electrons is the second layer's conduction edge less the first's, and that for holes is the first's valence edge less the second's. Of the four methods, the last is the result, and the only one that the check against measurements speaks of. The substrate only sets the lattice in the plane. Strain is positive under tension, against a lattice that in an alloy is interpolated linearly between calculated ones.", "barriers_from_the_first_layer_into_the_second_eV": {"r²SCAN": {"electrons": -0.321, "holes": -0.007}, "HSE06": {"electrons": -0.351, "holes": -0.006}, "dielectric-dependent hybrid": {"electrons": -0.367, "holes": -0.053}, "that hybrid with spin–orbit coupling": {"electrons": -0.269, "holes": -0.055}}, "calculated_alignment": "between straddling and staggered, as one barrier is under 0.1 eV", "layers": [{"material": "KTaO₃", "is_an_ordered_model_of_an_alloy": false, "strains_along_the_cell_vectors_in_the_plane_percent": [0.0, 0.0], "principal_strains_in_the_plane_percent": [0.0, 0.0], "strain_along_the_growth_percent": -0.0, "mean_bonds_A": {"Ta–O": 1.995}, "mean_B_O_B_angles_degrees": {"in the plane": 180.0, "across the plane": 180.0}, "electronic_permittivity_r2scan": 4.91, "share_of_exact_exchange": 0.204, "orbitals_of_the_edges_r2scan": {"valence": {"O 2p": 1.0}, "conduction": {"Ta 5d": 1.0}}, "gap_eV": {"r²SCAN": 2.626, "HSE06": 3.579, "dielectric-dependent hybrid": 3.922, "that hybrid with spin–orbit coupling": 3.775}, "structure_before_relaxing_A": {"symbols": ["O", "O", "O", "O", "O", "O", "O", "O", "O", "O", "O", "O", "Ta", "Ta", "Ta", "Ta", "K", "K", "K", "K"], "cell": [[5.643, 0.0, 0.0], [0.0, 5.643, 0.0], [0.0, 0.0, 7.98]], "positions": [[1.269675, 1.551825, -0.19951], [4.091175, 1.269675, 0.19951], [1.551825, 4.373325, -0.19951], [4.373325, 4.091175, 0.19951], [0.282136, 0.0, 1.995], [2.539364, 2.8215, 1.995], [1.269675, 1.551825, 4.18951], [4.091175, 1.269675, 3.79049], [1.551825, 4.373325, 4.18951], [4.373325, 4.091175, 3.79049], [-0.282136, 0.0, 5.985], [3.103636, 2.8215, 5.985], [0.0, 0.0, 0.0], [2.8215, 2.8215, 0.0], [0.0, 0.0, 3.99], [2.8215, 2.8215, 3.99], [2.8215, 0.0, 1.995], [0.0, 2.8215, 1.995], [2.8215, 0.0, 5.985], [0.0, 2.8215, 5.985]]}, "structure_after_relaxing_A": {"symbols": ["O", "O", "O", "O", "O", "O", "O", "O", "O", "O", "O", "O", "Ta", "Ta", "Ta", "Ta", "K", "K", "K", "K"], "cell": [[5.643, 0.0, 0.0], [0.0, 5.643, 0.0], [0.0, 0.0, 7.979833]], "positions": [[1.410542, 1.410984, 7.979311], [4.232042, 1.410516, 0.000522], [1.410958, 4.232484, 7.979311], [4.232458, 4.232016, 0.000522], [0.000791, -5.2e-05, 1.994958], [2.820709, 2.821448, 1.994958], [1.410542, 1.410984, 3.990439], [4.232042, 1.410516, 3.989395], [1.410958, 4.232484, 3.990439], [4.232458, 4.232016, 3.989395], [5.642209, 5.2e-05, 5.984875], [2.822291, 2.821552, 5.984875], [0.0, -0.0, 0.0], [2.8215, 2.8215, 0.0], [0.0, -0.0, 3.989917], [2.8215, 2.8215, 3.989917], [2.821659, -0.000217, 1.994958], [-0.000159, 2.821283, 1.994958], [2.821341, 0.000217, 5.984875], [0.000159, 2.821717, 5.984875]]}}, {"material": "KTa₀.₇₅Nb₀.₂₅O₃", "is_an_ordered_model_of_an_alloy": true, "strains_along_the_cell_vectors_in_the_plane_percent": [-0.04, -0.04], "principal_strains_in_the_plane_percent": [-0.04, -0.04], "strain_along_the_growth_percent": 0.01, "mean_bonds_A": {"Ta–O": 1.995, "Nb–O": 1.997}, "mean_B_O_B_angles_degrees": {"in the plane": 180.0, "across the plane": 180.0}, "electronic_permittivity_r2scan": 5.11, "share_of_exact_exchange": 0.196, "orbitals_of_the_edges_r2scan": {"valence": {"O 2p": 1.0}, "conduction": {"Ta 5d": 0.439, "Nb 4d": 0.555}}, "gap_eV": {"r²SCAN": 2.298, "HSE06": 3.222, "dielectric-dependent hybrid": 3.501, "that hybrid with spin–orbit coupling": 3.451}, "structure_before_relaxing_A": {"symbols": ["O", "O", "O", "O", "O", "O", "O", "O", "O", "O", "O", "O", "Ta", "Ta", "Ta", "Nb", "K", "K", "K", "K"], "cell": [[5.643, 0.0, 0.0], [0.0, 5.643, 0.0], [0.0, 0.0, 7.984697]], "positions": [[1.269675, 1.551825, -0.199623], [4.091175, 1.269675, 0.199623], [1.551825, 4.373325, -0.199623], [4.373325, 4.091175, 0.199623], [0.282142, 0.0, 1.996174], [2.539358, 2.8215, 1.996174], [1.269675, 1.551825, 4.191972], [4.091175, 1.269675, 3.792725], [1.551825, 4.373325, 4.191972], [4.373325, 4.091175, 3.792725], [-0.282142, 0.0, 5.988523], [3.103642, 2.8215, 5.988523], [0.0, 0.0, 0.0], [2.8215, 2.8215, 0.0], [0.0, 0.0, 3.992349], [2.8215, 2.8215, 3.992349], [2.8215, 0.0, 1.996174], [0.0, 2.8215, 1.996174], [2.8215, 0.0, 5.988523], [0.0, 2.8215, 5.988523]]}, "structure_after_relaxing_A": {"symbols": ["O", "O", "O", "O", "O", "O", "O", "O", "O", "O", "O", "O", "Ta", "Ta", "Ta", "Nb", "K", "K", "K", "K"], "cell": [[5.643, 0.0, 0.0], [0.0, 5.643, 0.0], [-0.0001, 0.000298, 7.983779]], "positions": [[1.410517, 1.411044, 7.983655], [4.232289, 1.410619, 0.000142], [1.410611, 4.232679, 7.983638], [4.232383, 4.232254, 0.000125], [0.000107, 0.000127, 1.995947], [2.821317, 2.821619, 1.994509], [1.409553, 1.409779, 3.992021], [4.233325, 1.409717, 3.991757], [1.409575, 4.233581, 3.992023], [4.233347, 4.233518, 3.991758], [5.642793, 0.000171, 5.987832], [2.821582, 2.821679, 5.98927], [-0.0, 0.0, -0.0], [2.8215, 2.8215, -0.0], [-5e-05, 0.000149, 3.99189], [2.82145, 2.821649, 3.99189], [2.821449, 9.7e-05, 1.999372], [-1.7e-05, 2.821611, 1.999412], [2.82145, 0.000201, 5.984407], [-8.4e-05, 2.821687, 5.984367]]}}], "superlattice": {"thicknesses_A": {"KTa₀.₇₅Nb₀.₂₅O₃": 22.0, "KTaO₃": 25.9}, "atoms_held": [1, 3, 6, 8, 11, 14, 17, 20, 23, 26, 29, 31, 34, 36, 39, 42, 45, 48, 51, 53, 56, 59, 63, 66, 70, 73, 76, 79, 82, 85, 89, 92, 95, 98, 102, 105, 108, 111, 115, 118], "structure_before_relaxing_A": {"symbols": ["O", "O", "O", "O", "O", "O", "O", "O", "O", "O", "O", "O", "O", "O", "O", "O", "O", "O", "O", "O", "O", "O", "O", "O", "O", "O", "O", "O", "O", "O", "O", "O", "O", "Ta", "Ta", "Ta", "Ta", "Ta", "Ta", "Ta", "Ta", "Nb", "Nb", "Nb", "K", "K", "K", "K", "K", "K", "K", "K", "K", "K", "K", "O", "O", "O", "O", "O", "O", "O", "O", "O", "O", "O", "O", "O", "O", "O", "O", "O", "O", "O", "O", "O", "O", "O", "O", "O", "O", "O", "O", "O", "O", "O", "O", "O", "O", "O", "O", "O", "O", "O", "Ta", "Ta", "Ta", "Ta", "Ta", "Ta", "Ta", "Ta", "Ta", "Ta", "Ta", "Ta", "Ta", "K", "K", "K", "K", "K", "K", "K", "K", "K", "K", "K", "K", "K"], "cell": [[5.643, 0.0, 0.0], [0.0, 5.643, 0.0], [-0.000275, 0.000819, 47.88985]], "positions": [[1.410342, 1.411566, 47.889725], [1.410517, 1.411044, 7.983655], [1.410417, 1.411342, 15.967434], [4.232189, 1.410917, 7.983921], [4.232089, 1.411215, 15.9677], [1.410436, 4.233201, 47.889708], [1.410611, 4.232679, 7.983638], [1.410511, 4.232977, 15.967417], [4.232283, 4.232552, 7.983904], [4.232183, 4.23285, 15.967683], [0.000107, 0.000127, 1.995947], [7e-06, 0.000425, 9.979726], [-9.3e-05, 0.000723, 17.963505], [2.821317, 2.821619, 1.994509], [2.821217, 2.821917, 9.978288], [2.821117, 2.822215, 17.962067], [1.409553, 1.409779, 3.992021], [1.409453, 1.410077, 11.9758], [1.409353, 1.410375, 19.959579], [4.233325, 1.409717, 3.991757], [4.233225, 1.410015, 11.975536], [4.233125, 1.410313, 19.959315], [1.409575, 4.233581, 3.992023], [1.409475, 4.233879, 11.975802], [1.409375, 4.234177, 19.959581], [4.233347, 4.233518, 3.991758], [4.233247, 4.233816, 11.975537], [4.233147, 4.234114, 19.959316], [5.642793, 0.000171, 5.987832], [5.642693, 0.000469, 13.971611], [2.821582, 2.821679, 5.98927], [2.821482, 2.821977, 13.973049], [2.821382, 2.822275, 21.956828], [0.0, 0.0, -0.0], [5.6429, 0.000298, 7.983779], [5.6428, 0.000596, 15.967558], [2.8214, 2.821798, 7.983779], [2.8213, 2.822096, 15.967558], [5.64295, 0.000149, 3.99189], [5.64285, 0.000447, 11.975669], [5.64275, 0.000745, 19.959448], [2.82145, 2.821649, 3.99189], [2.82135, 2.821947, 11.975669], [2.82125, 2.822245, 19.959448], [2.821449, 9.7e-05, 1.999372], [2.821349, 0.000395, 9.983151], [2.821249, 0.000693, 17.96693], [5.642983, 2.821611, 1.999412], [5.642883, 2.821909, 9.983191], [5.642783, 2.822207, 17.96697], [2.82145, 0.000201, 5.984407], [2.82135, 0.000499, 13.968186], [5.642916, 2.821687, 5.984367], [5.642816, 2.821985, 13.968146], [5.642716, 2.822283, 21.951925], [1.410267, 1.411803, 23.949828], [1.410267, 1.411803, 31.929661], [1.410267, 1.411803, 39.909494], [4.231767, 1.411335, 23.950872], [4.231767, 1.411335, 31.930705], [4.231767, 1.411335, 39.910538], [4.232042, 1.410516, 0.000522], [1.410683, 4.233304, 23.949828], [1.410683, 4.233304, 31.929661], [1.410683, 4.233304, 39.909494], [4.232183, 4.232836, 23.950872], [4.232183, 4.232836, 31.930705], [4.232183, 4.232836, 39.910538], [4.232458, 4.232016, 0.000522], [0.000516, 0.000767, 25.945308], [0.000516, 0.000767, 33.925141], [0.000516, 0.000767, 41.904974], [2.820434, 2.822268, 25.945308], [2.820434, 2.822268, 33.925141], [2.820434, 2.822268, 41.904974], [1.410267, 1.411803, 27.940789], [1.410267, 1.411803, 35.920622], [1.410267, 1.411803, 43.900455], [4.231767, 1.411335, 27.939745], [4.231767, 1.411335, 35.919578], [4.231767, 1.411335, 43.899411], [1.410683, 4.233304, 27.940789], [1.410683, 4.233304, 35.920622], [1.410683, 4.233304, 43.900455], [4.232183, 4.232836, 27.939745], [4.232183, 4.232836, 35.919578], [4.232183, 4.232836, 43.899411], [5.641934, 0.000871, 21.955392], [5.641934, 0.000871, 29.935225], [5.641934, 0.000871, 37.915058], [5.641934, 0.000871, 45.894891], [2.822016, 2.822372, 29.935225], [2.822016, 2.822372, 37.915058], [2.822016, 2.822372, 45.894891], [5.642725, 0.000819, 23.95035], [5.642725, 0.000819, 31.930183], [5.642725, 0.000819, 39.910016], [2.821225, 2.822319, 23.95035], [2.821225, 2.822319, 31.930183], [2.821225, 2.822319, 39.910016], [2.8215, 2.8215, -0.0], [5.642725, 0.000819, 27.940267], [5.642725, 0.000819, 35.9201], [5.642725, 0.000819, 43.899933], [2.821225, 2.82232, 27.940267], [2.821225, 2.822319, 35.9201], [2.821225, 2.822319, 43.899933], [2.821384, 0.000602, 25.945308], [2.821384, 0.000602, 33.925141], [2.821384, 5.643602, 41.904974], [5.642566, 2.822102, 25.945308], [5.642566, 2.822102, 33.925141], [5.642566, 2.822102, 41.904974], [2.821066, 0.001036, 21.955392], [2.821066, 0.001036, 29.935225], [2.821066, 0.001036, 37.915058], [2.821066, 0.001036, 45.894891], [-0.000116, 2.822537, 29.935225], [-0.000116, 2.822536, 37.915058], [-0.000116, 2.822536, 45.894891]]}, "structure_after_relaxing_A": {"symbols": ["O", "O", "O", "O", "O", "O", "O", "O", "O", "O", "O", "O", "O", "O", "O", "O", "O", "O", "O", "O", "O", "O", "O", "O", "O", "O", "O", "O", "O", "O", "O", "O", "O", "Ta", "Ta", "Ta", "Ta", "Ta", "Ta", "Ta", "Ta", "Nb", "Nb", "Nb", "K", "K", "K", "K", "K", "K", "K", "K", "K", "K", "K", "O", "O", "O", "O", "O", "O", "O", "O", "O", "O", "O", "O", "O", "O", "O", "O", "O", "O", "O", "O", "O", "O", "O", "O", "O", "O", "O", "O", "O", "O", "O", "O", "O", "O", "O", "O", "O", "O", "O", "Ta", "Ta", "Ta", "Ta", "Ta", "Ta", "Ta", "Ta", "Ta", "Ta", "Ta", "Ta", "Ta", "K", "K", "K", "K", "K", "K", "K", "K", "K", "K", "K", "K", "K"], "cell": [[5.643, 0.0, 0.0], [0.0, 5.643, 0.0], [-0.000275, 0.000819, 47.88985]], "positions": [[1.410342, 1.411566, 47.889725], [1.410517, 1.411044, 7.983655], [1.410417, 1.411342, 15.967434], [4.232189, 1.410917, 7.983921], [4.232089, 1.411215, 15.9677], [1.410436, 4.233201, 47.889708], [1.410611, 4.232679, 7.983638], [1.410511, 4.232977, 15.967417], [4.232283, 4.232552, 7.983904], [4.232183, 4.23285, 15.967683], [0.000107, 0.000127, 1.995947], [7e-06, 0.000425, 9.979726], [-9.3e-05, 0.000723, 17.963505], [2.821317, 2.821619, 1.994509], [2.821217, 2.821917, 9.978288], [2.821117, 2.822215, 17.962067], [1.409553, 1.409779, 3.992021], [1.409453, 1.410077, 11.9758], [1.409353, 1.410375, 19.959579], [4.233325, 1.409717, 3.991757], [4.233225, 1.410015, 11.975536], [4.233125, 1.410313, 19.959315], [1.409575, 4.233581, 3.992023], [1.409475, 4.233879, 11.975802], [1.409375, 4.234177, 19.959581], [4.233347, 4.233518, 3.991758], [4.233247, 4.233816, 11.975537], [4.233147, 4.234114, 19.959316], [5.642793, 0.000171, 5.987832], [5.642693, 0.000469, 13.971611], [2.821582, 2.821679, 5.98927], [2.821482, 2.821977, 13.973049], [2.821382, 2.822275, 21.956828], [0.0, 0.0, 0.0], [5.6429, 0.000298, 7.983779], [5.6428, 0.000596, 15.967558], [2.8214, 2.821798, 7.983779], [2.8213, 2.822096, 15.967558], [5.64295, 0.000149, 3.99189], [5.64285, 0.000447, 11.975669], [5.64275, 0.000745, 19.959448], [2.82145, 2.821649, 3.99189], [2.82135, 2.821947, 11.975669], [2.82125, 2.822245, 19.959448], [2.821449, 9.7e-05, 1.999372], [2.821349, 0.000395, 9.983151], [2.821249, 0.000693, 17.96693], [5.642983, 2.821611, 1.999412], [5.642883, 2.821909, 9.983191], [5.642783, 2.822207, 17.96697], [2.82145, 0.000201, 5.984407], [2.82135, 0.000499, 13.968186], [5.642916, 2.821687, 5.984367], [5.642816, 2.821985, 13.968146], [5.642716, 2.822283, 21.951925], [1.410267, 1.411803, 23.949828], [1.410267, 1.411803, 31.929661], [1.410267, 1.411803, 39.909494], [4.231767, 1.411335, 23.950872], [4.231767, 1.411335, 31.930705], [4.231767, 1.411335, 39.910538], [4.232042, 1.410516, 0.000522], [1.410683, 4.233304, 23.949828], [1.410683, 4.233304, 31.929661], [1.410683, 4.233304, 39.909494], [4.232183, 4.232836, 23.950872], [4.232183, 4.232836, 31.930705], [4.232183, 4.232836, 39.910538], [4.232458, 4.232016, 0.000522], [0.000516, 0.000767, 25.945308], [0.000516, 0.000767, 33.925141], [0.000516, 0.000767, 41.904974], [2.820434, 2.822268, 25.945308], [2.820434, 2.822268, 33.925141], [2.820434, 2.822268, 41.904974], [1.410267, 1.411803, 27.940789], [1.410267, 1.411803, 35.920622], [1.410267, 1.411803, 43.900455], [4.231767, 1.411335, 27.939745], [4.231767, 1.411335, 35.919578], [4.231767, 1.411335, 43.899411], [1.410683, 4.233304, 27.940789], [1.410683, 4.233304, 35.920622], [1.410683, 4.233304, 43.900455], [4.232183, 4.232836, 27.939745], [4.232183, 4.232836, 35.919578], [4.232183, 4.232836, 43.899411], [5.641934, 0.000871, 21.955392], [5.641934, 0.000871, 29.935225], [5.641934, 0.000871, 37.915058], [5.641934, 0.000871, 45.894891], [2.822016, 2.822372, 29.935225], [2.822016, 2.822372, 37.915058], [2.822016, 2.822372, 45.894891], [5.642725, 0.000819, 23.95035], [5.642725, 0.000819, 31.930183], [5.642725, 0.000819, 39.910016], [2.821225, 2.822319, 23.95035], [2.821225, 2.822319, 31.930183], [2.821225, 2.822319, 39.910016], [2.8215, 2.8215, 0.0], [5.642725, 0.000819, 27.940267], [5.642725, 0.000819, 35.9201], [5.642725, 0.000819, 43.899933], [2.821225, 2.82232, 27.940267], [2.821225, 2.822319, 35.9201], [2.821225, 2.822319, 43.899933], [2.821384, 0.000602, 25.945308], [2.821384, 0.000602, 33.925141], [2.821384, 5.643602, 41.904974], [5.642566, 2.822102, 25.945308], [5.642566, 2.822102, 33.925141], [5.642566, 2.822102, 41.904974], [2.821066, 0.001036, 21.955392], [2.821066, 0.001036, 29.935225], [2.821066, 0.001036, 37.915058], [2.821066, 0.001036, 45.894891], [-0.000116, 2.822537, 29.935225], [-0.000116, 2.822536, 37.915058], [-0.000116, 2.822536, 45.894891]]}}, "run_times": ["r²SCAN relaxation of a strained layer in the DFT code, 4 runs (20 atoms): 20 to 52 s each on 16 vCPUs (AMD EPYC, Intel Xeon).", "r²SCAN bands and permittivity of a strained layer in the DFT code, 2 runs (20 atoms): 50 to 71 s each on 16 vCPUs (AMD EPYC).", "r²SCAN, HSE06, dielectric-dependent hybrid and spin–orbit levels of a strained layer in the DFT code, 2 runs (20 atoms): 105 to 128 s each on 16 vCPUs (AMD EPYC).", "r²SCAN relaxation of the superlattice (120 atoms): 184 s on 16 vCPUs (Intel Xeon)."]}